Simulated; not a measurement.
{"formula": "Pd2TiIn", "space_group": "Fm-3m", "property": "relaxed structure and ground state", "method": {"name": "r²SCAN+D4", "program": "dft", "in_general": "The crystal is relaxed with density functional theory in a plane-wave PAW code, using r²SCAN+D4, with spin. That is r²SCAN, a meta-GGA functional, with the D4 correction for dispersion forces. DFT starts from a learned potential's guess (PET-MAD or PET-OMat) where that lies near the starting structure, and from the starting structure too where the guess goes far. A few collinear magnetic orders are tried wherever a moment survives, and the relaxation keeps the starting symmetry unless such an order lowers it. All this is at 0 K, for perfectly ordered crystals, without zero-point energy, spin–orbit coupling or a Hubbard U. D4 adds an attraction between pairs of atoms, whose strength goes by their elements, their numbers of neighbours and their estimated charges, and a term for triples. For many elements the pairs' strength can change abruptly with the number of neighbours, which put steps of up to 40 meV per atom in the energies of their measured crystals as we scaled the cells. Such steps turned up with Be, Na, Mg, K, Ca, Cr, Mn, Fe, Co, Ni, Rb, Sr, Tc, Ru, Pd, In, Sn, Cs, Ba, Eu, Re, Os, Tl and Pb, though seldom with some of them. Smaller ones, of up to about 7 meV per atom, also turned up with some of the other elements, most often Mo and W."}, "notes": ["The dispersion term of r²SCAN+D4 can change abruptly with an atom's number of neighbours. As we scaled measured crystals' cells, this put steps of up to 23 meV per atom in the energies of some with Pd, and of up to 8 meV per atom in the energies of some with In. We didn't check this crystal or its elements' references for such a step. One could make its cell and energy wrong."], "structure": {"cell": {"a": 6.385}, "sites": [["Pd", "8c", 0.25, 0.25, 0.25], ["Ti", "4a", 0, 0, 0], ["In", "4b", 0.5, 0.5, 0.5]], "relaxed_in": "r²SCAN+D4", "starting_structure": "a calculated one from the Materials Cloud three-dimensional crystals database, as copied in the data set Massive Atomic Diversity", "before_relaxation": {"space_group": "Fm-3m", "cell": {"a": 6.359}, "sites": [["Pd", "8c", 0.25, 0.25, 0.25], ["Ti", "4a", 0, 0, 0], ["In", "4b", 0.5, 0.5, 0.5]]}}, "values": {"volume_Å3_per_atom": 16.27, "density_g_per_cm3": 9.58, "formation_energy_eV_per_atom": -0.626, "band_gap_eV": 0.0, "magnetic_order": "none"}, "notes_on_the_results": {"notes": ["Relaxed Pd₂TiIn: space group Fm-3m, 4 atoms in the primitive cell, 16.27 Å³ per atom, 9.58 g/cm³", "Neighbours: Pd has 4 Ti at 2.76 Å, 4 In at 2.76 Å and 6 Pd at 3.19 Å. Ti has 8 Pd at 2.76 Å and 6 In at 3.19 Å. In has 8 Pd at 2.76 Å and 6 Ti at 3.19 Å.", "Formation energy: −0.626 eV per atom, from fcc Pd (space group Fm-3m, ferromagnetic in r²SCAN+D4, unlike the real metal; the moments lower it by about 10 meV per atom), ω-Ti (space group P6/mmm; r²SCAN+D4 puts this form 18 meV per atom lower than hcp Ti) and fcc In (space group Fm-3m, not its usual form).", "Magnetism: no moments. No lower state came from starting with parallel or opposed spins. The first, coarse run had moments, which died in the relaxation.", "Band gap (r²SCAN+D4): none, so it is a metal. The density of states at the Fermi level, averaged over about 0.1 eV, is 0.84 per eV per atom."]}, "run_times": {"this_calculation": ["r²SCAN+D4 single point, 12 runs: from 4 s (4 atoms, 5×5×5 k-mesh, spin-polarised) to 12 s (8 atoms, 256 k-points, spin-polarised, light settings) on 4 vCPUs (AMD EPYC), summing to 87 s.", "r²SCAN+D4 relaxation, 3 runs (4 atoms, 4 steps): from 6 s (8×8×8 k-mesh, spin-polarised) to 9 s (15×15×15 k-mesh) on 4 vCPUs (AMD EPYC), summing to 22 s.", "r²SCAN+D4 single point with band energies (4 atoms, 9×9×9 k-mesh, bands at 132 k-points): 7 s on 4 vCPUs (Intel Xeon).", "Together these used 7.7 vCPU-minutes."]}}